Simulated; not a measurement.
{"formula": "AgTi4S8", "space_group": "F-43m", "property": "relaxed structure and formation energy", "method": {"name": "r²SCAN", "program": "dft", "known_error": "On compounds other than oxides and halides in our tests, it missed measured formation enthalpies by 0.06 eV per atom and volumes by 1.6% on average. Its competing phases and elements may have used any of our builds. Put on one zero, their energies agreed within 0.13 meV per atom in nine of ten, but about one magnetic run in fifty ended in another state."}, "notes": ["A learned potential took the relaxation's first steps, and DFT finished it. No distortion of lower symmetry was looked for, except any that an order of spins or orbitals brings, so the crystal may be unstable against one.", "The hull is built from a list of measured and predicted phases of these elements, in the same method. Most of those were relaxed by a learned potential and then loosely by DFT, which in a few left the potential's cell as it was.", "In our tests the cohesive energies of 22 transition metals missed by 0.4 eV per atom on average, and a compound carries its elements' errors in proportion.", "The states at the Fermi level are averaged over about 0.1 eV.", "A label such as S1 counts that element's sites, in the structure's order.", "The formation energy is relative to fcc Ag, ω-Ti (lower in r²SCAN than its usual form) and orthorhombic S₈."], "values": {"formation_energy_eV_per_atom": -1.365, "energy_above_hull_meV_per_atom": 22, "cohesive_energy_eV_per_atom": 4.84, "band_gap_eV": 0.0, "states_at_fermi_level_per_eV_per_atom": 0.48, "unenhanced_sommerfeld_coefficient_mJ_per_K2_per_mol_of_atoms": 1.13, "density_g_per_cm3": 3.55, "volume_Å3_per_atom": 19.99, "magnetic_order": "none", "list_of_orders": [{"order": "parallel spins", "energy_meV_per_magnetic_atom": -1.1}, {"order": "no moments", "energy_meV_per_magnetic_atom": 0}], "dimensions_of_bonding": 3, "is_polar": false, "nearest_neighbours_Å": {"Ag–S": 2.4, "Ti–S": 2.43}, "neighbours": {"Ag": "4 S at 2.40 Å [AgS₄ tetrahedron]", "Ti": "6 S (3 at 2.43 and 3 at 2.47 Å) [TiS₆ octahedron, angles 82 to 94°]", "S1": "1 Ag at 2.40 Å and 3 Ti at 2.47 Å", "S2": "3 Ti at 2.43 Å"}, "shortest_distances_of_other_pairs_Å": {"Ti–Ti": 3.46}, "lowest_mixture_of_other_formulas": [{"formula": "AgTi6S12", "space_group": "C2/m", "share_of_atoms": 0.974, "formation_energy_eV_per_atom": -1.423, "structure_is_from": "the Materials Project"}, {"formula": "Ag", "share_of_atoms": 0.026}], "energy_above_that_mixture_meV_per_atom": 21}, "structure": {"cell": {"a": 10.13}, "sites": [["Ag", "4a", 0, 0, 0], ["Ti", "16e", 0.3793, 0.3793, 0.3793], ["S", "16e", 0.137, 0.137, 0.137], ["S", "16e", 0.6189, 0.6189, 0.6189]], "relaxed_in": "r²SCAN", "before_relaxation": {"source": "a calculated one from the Alexandria database", "space_group": "F-43m", "cell": {"a": 10.168}, "sites": [["Ag", "4a", 0, 0, 0], ["Ti", "16e", 0.3795, 0.3795, 0.3795], ["S", "16e", 0.1373, 0.1373, 0.1373], ["S", "16e", 0.6188, 0.6188, 0.6188]]}}, "notes_on_the_results": {"notes": ["Through its 4 S, Ag shares corners with 12 Ti. Through its 6 S, Ti shares edges with 6 Ti, and corners with 3 Ag.", "The crystal lies 22 meV per atom above another structure of this formula, one built by analogy with a form of LiTi₄S₈, in space group C2/m. That structure has a formation energy of −1.387 eV per atom and 20.0 Å³ per atom, and is listed with 13 atoms in its primitive cell. On its own mesh of k-points, that structure's gap is zero in r²SCAN.", "This is the lowest state found from two collinear starts. The list's distances and energies, per Ti, are from rougher runs with fewer k-points, on the structure relaxed from parallel spins. With the full k-points, and relaxed only where that promised a gain, none of them keeps its moments."]}, "run_times": {"relaxation_and_ground_state": ["The learned potential PET-MAD, first guess at the structure, which DFT may not use (13 atoms): 11 s on 4 vCPUs (AMD EPYC).", "r²SCAN single point, 7 runs (13 atoms): from 11 s (5×5×5 k-mesh, light settings) to 63 s (7×7×7 k-mesh, spin-polarised) on 4 vCPUs (Intel Xeon), summing to 3.3 min.", "r²SCAN relaxation (13 atoms, 6×6×6 k-mesh, 5 steps): 6 s on 16 vCPUs (AMD EPYC).", "r²SCAN single point with band energies (13 atoms, 6×6×6 k-mesh, bands at 47 k-points): 37 s on 4 vCPUs (Intel Xeon).", "Together these used 18 vCPU-minutes."]}}